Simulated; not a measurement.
{"fragment": "CH3CH2I", "formula": "C2H5I", "covered_by": "CO*, 10 in the cell, or 9.9 a nm²", "face": "Rh(111)", "about": "Part of a network of reactions for the thermal atomic layer deposition of Rh on itself. The slab was cut from the crystal at rev-vdW-DF2's lattice (a = 3.811 Å), and is 6.6 Å thick, with its lowest 50% of atoms held. In rev-vdW-DF2's tests of this slab with Cl, CO and an adatom, a finer k-mesh than the energies' moved an energy of adsorption by up to 0.01 eV (0.6%), a wider cell (where the site was the same) by 0.04 eV (2.1%), and more held layers by 0.06 eV (3.0%), where the percentages are of those energies' mean size. The clean slab has no moment in rev-vdW-DF2, but r²SCAN+rVV10 has a magnetic state that is 3 meV an atom lower, which isn't used.", "method": "Plane-wave PAW DFT in our DFT code. rev-vdW-DF2 made the structures and vibrations, from starts that learned potentials proposed, and r²SCAN+rVV10, optB88-vdW and RPBE are single points on those structures. optB88-vdW is close kin to rev-vdW-DF2, so their agreement shows little. RPBE has no dispersion, so it binds large fragments too weakly, to the slab and to each other. A star marks what is adsorbed. Energies are electronic, with no zero-point energy unless they say so. PET-MAD ran with D3 dispersion. The slab is Rh64, with its lowest 32 atoms held, in a cell of 1.01 nm² by 25 Å, with a dipole correction. Its k-mesh is 2×2 shifted for structures and 3×3 shifted for energies, which are extrapolated from a Gaussian smearing of 0.2 eV. Each energy had a search for lower electronic states. rev-vdW-DF2's also tested for a magnet, and the other methods have spin only where it found one. In a bond or a structure the slab's atoms are marked (s) and the layer's (l), and z is from the slab's highest atom under the layer alone. Atoms count as bonded within 1.22 times the sum of their covalent radii plus 0.1 Å, and hollows of different stacking aren't told apart. Wavenumbers are with the slab held still, so by the reduced mass the stretch of a bond to one of its atoms is too low, by up to about half where that atom is much the lighter. The layer is held still too, so the stretch of a heavy atom's bond to one of its light atoms can be several times too low. The layer's copies are spectators, and whatever the equation names is added to them. Every structure has that same count, which stay whole on the slab but are arranged anew, and its energy is taken against the layer alone, as its own search arranged it, which needn't be the lowest way. What is added can squeeze the spectators into the rest of a small cell, which can cost more than on a wide face at this coverage. Only a metal atom that is added, bare or in a complex, may bond to spectators, and not if one of its ligands is their like. Any other bond to one counts as another species, and so as another step. Whether such a layer would form, or last at a process's temperature, isn't tested here.", "the_layer_alone_in_rev-vdW-DF2": {"copies_by_their_bonds": {"C to 3 Rh": 6, "C to 2 Rh": 2, "C to 1 Rh": 2}}, "known_errors": ["Against 9 binding energies of H, O and small molecules on Ru, Rh and Ir, derived from measurements, the mean absolute error was 0.33 eV (29% of the mean size) in rev-vdW-DF2, 0.49 (43%) in r²SCAN+rVV10, 0.33 (29%) in optB88-vdW and 0.29 (25%) in RPBE. In rev-vdW-DF2, all of them were too strong. RPBE's error is mostly that of NH₃ and two alkanes, which it binds too weakly or not at all. In rev-vdW-DF2, 7 differences between them of over 0.2 eV (0.61 on average) were 25% off, and 100% had the right sign. So rev-vdW-DF2 missed our pass mark (0.2 eV and 25%, with differences under 50% off and 85% right in sign). Trends between faces are barely tested. No measured case had a halogen, a precursor or a large ligand, or was on Mo or a compound.", "That check is of clean faces. Among spectators only two values were checked, water's binding among O on Ru and CO's barrier to burning among O on Rh (with 0.44 of a layer, against the measured 0.5), and the mean absolute error was 0.18 eV (20% of the mean size) in rev-vdW-DF2, 0.33 (37%) in r²SCAN+rVV10, 0.18 (21%) in optB88-vdW and 0.27 (30%) in RPBE. These are too few for a pass.", "A lower arrangement may exist. A fragment that is no step's reactant has seldom had such a start.", "Of 161 random states and tops on covered faces, a search twice as long from another seed found one lower by over 0.1 eV for 29 (18%), by 1.12 eV at most, and only a higher one for 25. It found one for 1 of the 2 that had none.", "In 14 random cases with no spin in the narrower cells, VASP's r²SCAN+rVV10 gave the saddles' heights over their two ends within 0.008 eV of this program's on average (1.0% of their mean size), and 0.04 eV at worst."], "search": "The learned potential PET-MAD relaxed 72 starts, and then 32 changes to the lowest. Another learned potential relaxed the lowest again. DFT relaxed 5 of the proposed structures.", "reaction": "CH3CH2I(g) → CH3CH2I*", "its_energy_eV": {"covered": {"rev-vdW-DF2": -0.88, "r²SCAN+rVV10": -1.18, "optB88-vdW": -0.94, "RPBE": 0.79, "range": "1.97 eV, 208% of their mean size (0.30 eV without RPBE)", "signs": "differ, but only by RPBE's"}, "clean": {"rev-vdW-DF2": -1.34, "r²SCAN+rVV10": -1.57, "optB88-vdW": -1.32, "RPBE": -0.32}}, "rise_from_the_clean_face_eV": {"rev-vdW-DF2": 0.46, "r²SCAN+rVV10": 0.38, "optB88-vdW": 0.39, "RPBE": 1.11, "range": "0.73 eV, 125% of their mean size (0.08 eV without RPBE)", "signs": "agree"}, "in_rev-vdW-DF2": {"bonded": "I to 3 Rh", "bonded_on_the_clean_face": "I to 3 Rh", "bonds_to_the_slab_Å": {"I8–Rh(s)": [2.72, 2.72, 3.21]}, "own_bonds_Å": {"C1–H2": 1.1, "C1–H3": 1.1, "C1–H4": 1.1, "C1–C5": 1.5, "C5–H6": 1.1, "C5–H7": 1.09, "C5–I8": 2.25}, "bader_charge_e": 0.52, "bader_charges_e": {"C1": 0.03, "H2": 0.02, "H3": 0.05, "H4": 0.05, "C5": -0.12, "H6": 0.06, "H7": 0.1, "I8": 0.33}, "work_function_eV": {"the_layer_alone": 7.07, "with_it": 5.87}, "wavenumbers_cm-1": "54 77 89 96 99 149 229 240 410 731 917 936 1037 1151 1208 1354 1403 1420 1442 2934 2998 3010 3047 3093", "to_the_nearest_spectators_Å": ["H7–O(l) 2.50", "H6–O(l) 2.56", "H6–O(l) 3.11"], "structure_Å": "C1 0.00 0.00 4.58; H2 0.84 -0.25 5.25; H3 -0.21 1.08 4.63; H4 -0.89 -0.53 4.96; C5 0.23 -0.49 3.18; H6 -0.56 -0.22 2.47; H7 0.51 -1.54 3.10; I8 2.02 0.53 2.29; Rh(s) 3.81 1.55 -0.17; Rh(s) 2.42 -0.80 -0.04; Rh(s) 1.08 1.53 -0.06; O(l) -0.27 -3.85 2.55; O(l) -2.94 0.75 2.54; O(l) -2.88 -2.29 2.53"}, "run_times": ["a search for a fragment's layers with the learned potential PET-MAD (104 atoms): 1,546 s on 16 vCPUs (AMD EPYC).", "anneals by molecular dynamics, and relaxations with a learned potential, and not DFT (84 atoms): 80 s on one shared H100.", "relaxations with a learned potential, and not DFT, 2 runs (84 to 92 atoms): 2 s each on one shared H100.", "rev-vdW-DF2 relaxation of a slab in our DFT code, 9 runs (84 to 92 atoms): 51 to 150 s each on 16 vCPUs (AMD EPYC, Intel Xeon).", "rev-vdW-DF2 single point on a slab in our DFT code, with a search for lower electronic states, 3 runs (84 to 92 atoms): 80 to 330 s each on 16 vCPUs (AMD EPYC, Intel Xeon).", "a search for a fragment's poses with the learned potential PET-MAD (72 atoms): 374 s on 16 vCPUs (AMD EPYC).", "a search for a fragment's poses among spectators with the learned potential PET-MAD (92 atoms): 522 s on 16 vCPUs (Intel Xeon).", "r²SCAN+rVV10 single point on a slab in our DFT code, with a search for lower electronic states, 2 runs (84 to 92 atoms): 171 to 516 s each on 16 vCPUs (AMD EPYC, Intel Xeon).", "optB88-vdW single point on a slab in our DFT code, with a search for lower electronic states, 2 runs (84 to 92 atoms): 48 to 120 s each on 16 vCPUs (AMD EPYC).", "RPBE single point on a slab in our DFT code, with a search for lower electronic states, 2 runs (84 to 92 atoms): 43 to 58 s each on 16 vCPUs (AMD EPYC).", "rev-vdW-DF2 force constants of an adsorbate by finite differences in our DFT code, 2 runs (92 atoms): 778 to 1,187 s each on 16 vCPUs (Intel Xeon)."]}